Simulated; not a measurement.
{"formula": "Sb3O4F", "space_group": "P2_1/c", "property": "elastic stiffness", "method": {"name": "r²SCAN, from the stresses under strains of about 1% with the atoms relaxed, at 0 K", "program": "dft", "known_error": "In our tests of r²SCAN on semiconductors and insulators without moments, the bulk modulus was typically 6% from the measured one (167 crystals), and the shear modulus 4%, mostly too high (57)."}, "notes": ["The constants are the independent ones, in Voigt's notation, with x along a and y in the plane of a and b.", "The first three moduli are a polycrystal's, as Hill's means of Reuss's and Voigt's bounds, and they give the sound speeds and the Debye temperature. The hydrostatic bulk modulus is a single crystal's, in the limit of zero pressure. The minimum conductivity is Cahill's estimate of what vibrations alone would carry in the same solid fully disordered, at high temperature, and isn't the crystal's.", "An elastically stable crystal can still have unstable vibrations.", "The values leave out spin–orbit coupling.", "The remaining notes are on the crystal's structure and ground state.", "The gap in r²SCAN is typically 20 to 30% too narrow, by our tests."], "values": {"bulk_modulus_GPa": 24.2, "shear_modulus_GPa": 17.3, "young_modulus_GPa": 41.8, "poisson_ratio": 0.21, "elastically_stable": true, "elastic_constants_GPa": {"C11": 70.1, "C12": 16.2, "C13": 6.5, "C22": 33.6, "C23": 11.9, "C33": 57.2, "C44": 19.9, "C55": 13.4, "C66": 16.4, "C15": -3.9, "C25": -2.6, "C35": -6.2, "C46": -3.4}, "density_g_per_cm3": 5.36, "hydrostatic_bulk_modulus_GPa": 22.8, "bulk_modulus_bounds_GPa": [22.8, 25.6], "shear_modulus_bounds_GPa": [16.2, 18.4], "universal_anisotropy_index": 0.8, "bulk_over_shear_modulus": 1.4, "young_moduli_along_x_y_z_GPa": [61.8, 27.9, 50.9], "linear_compressibilities_along_x_y_z_per_TPa": [8.7, 21.8, 13.4], "longitudinal_sound_speed_km_per_s": 2.97, "transverse_sound_speed_km_per_s": 1.79, "mean_sound_speed_km_per_s": 1.98, "debye_temperature_K": 228, "minimum_lattice_thermal_conductivity_W_per_m_K": 0.54}, "structure": {"cell": {"a": 5.657, "b": 4.788, "c": 20.553, "beta": 94.27}, "sites": [["Sb", "4e", 0.1825, 0.0715, 0.0811], ["Sb", "4e", 0.2092, 0.0587, 0.7348], ["Sb", "4e", 0.3102, 0.5186, 0.9282], ["O", "4e", 0.1045, 0.1231, 0.6423], ["O", "4e", 0.0937, 0.6689, 0.7301], ["O", "4e", 0.1173, 0.6968, 0.4689], ["O", "4e", 0.3775, 0.1685, 0.5297], ["F", "4e", 0.3972, 0.6819, 0.3613]], "relaxed_in": "r²SCAN", "starting_structure": "a calculated one from the Materials Cloud three-dimensional crystals database, as copied in the data set Massive Atomic Diversity"}, "ground_state": {"method": "r²SCAN", "program": "dft", "energy_above_hull_meV_per_atom": 0, "magnetic_order": "none"}, "run_times": {"this_property": ["r²SCAN relaxation in a fixed cell for the elastic constants, 9 runs (32 atoms, 32 k-points): from 18 s (3 steps) to 55 s (7 steps) on 16 vCPUs (AMD EPYC), summing to 6.2 min."]}}